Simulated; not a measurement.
{"formula": "Sc2O3", "space_group": "Ia-3", "property": "a dopant's or impurity's charge states, levels and formation energy", "of": {"defect": "interstitial Ni"}, "series": ["Guests between the atoms in Sc2O3 (Ia-3)", "Ni between the atoms in different crystals"], "results": {"r²SCAN": {"method": {"name": "r²SCAN supercell at one k-point, searched from several starting structures in PBEsol, corrected for its size, and set against HSE06's band edges, with the energies of the states that are stable or nearly so from a larger supercell of 160 atoms", "program": "VASP 6.6.1 for the supercells and the alignment of the band edges, and our DFT code for the host's permittivities, gap in HSE06 and competing phases, with our own scripts for the search, the relaxations and the size correction", "known_error": "As it's run here, against 10 measured levels of interstitials (all in Si or Ge), this method was 0.08 eV off on average, or 7% of the gap (18% at worst), where guessing mid-gap is 27% off. Any that it didn't find in the gap (2) count as at its edge. That passed our mark. The tests of the method as it's run here weren't blind: the calculation, and our rules for which values count, were refined after results on those cases had been seen, though nothing was fitted to them. Formation energies were checked only for 8 interstitial 3d metals in Si, and were 0.43 eV (16%) from measured ones on average, and mostly too low.", "formation_energies": "They are VASP's, all lowered by 0.17 eV, which is our DFT code's difference from it on single points at a charge of +2, each with its own elements. That is because VASP's PAW files here are lighter. At a charge of +4 the shifted energy still lies about 0.19 eV above our DFT code's."}, "values": {"host_band_gap_in_HSE06_eV": 5.69, "stable_charges": [4, 3, 2, 1, 0], "further_charges_may_be_stable": true, "transition_levels": [{"charges": "+4/+3", "above_valence_band_eV": 0.47, "below_conduction_band_eV": 5.23}, {"charges": "+3/+2", "above_valence_band_eV": 0.65, "below_conduction_band_eV": 5.05}, {"charges": "+2/+1", "above_valence_band_eV": 3.12, "below_conduction_band_eV": 2.58}, {"charges": "+1/0", "above_valence_band_eV": 3.6, "below_conduction_band_eV": 2.09}], "formation_energy_with_fermi_level_at_valence_band_top_eV": {"+4": -4.22, "+3": -3.75, "+2": -3.1, "+1": 0.01, "0": 3.61}, "formation_energy_with_fermi_level_in_mid_gap_eV": 2.59, "growth_for_these_energies": {"favours_the_defect": "most", "chemical_potentials_from_elements_at_0_K_eV": {"Ni": 0.0}, "in_equilibrium_with": ["elemental Ni"]}, "unpaired_electrons": {"+4": 0, "+3": 1, "+2": 2, "+1": 1, "0": 0}, "capture_of_a_carrier": {"charge_before": 1, "captures": "hole", "zero_phonon_line_eV": 3.12, "relaxation_energy_eV": 1.15, "mean_phonon_energy_meV": 61, "huang_rhys_factor": 19.1, "classical_barrier_to_nonradiative_capture_eV": 0.83, "emission_peak_if_radiative_eV": 1.96, "emission_width_at_300_K_eV": 0.69}}, "bader_charges": {"method": "Bader's partition of r²SCAN's density in our DFT code, on VASP's structures and spins, in units of e. They are usually much smaller than formal charges.", "by_the_cell's_charge": {"+4": {"guest": 1.39, "nearest_neighbours": [{"element": "O", "count": 6, "mean_charge": -1.21, "in_the_perfect_crystal": -1.4}]}, "+3": {"guest": 1.25, "nearest_neighbours": [{"element": "O", "count": 6, "mean_charge": -1.29, "in_the_perfect_crystal": -1.4}]}, "+2": {"guest": 1.1, "nearest_neighbours": [{"element": "O", "count": 6, "mean_charge": -1.36, "in_the_perfect_crystal": -1.4}]}, "+1": {"guest": 0.66, "nearest_neighbours": [{"element": "O", "count": 6, "mean_charge": -1.37, "in_the_perfect_crystal": -1.4}]}, "0": {"guest": 0.27, "nearest_neighbours": [{"element": "O", "count": 3, "mean_charge": -1.35, "in_the_perfect_crystal": -1.4}]}}}, "second_code": {"method": "Our DFT code repeated the stable states in r²SCAN as single points on VASP's structures and spins, with its own PAW files and its own energies of the elements. It then searched each for a lower electronic state, with the spin free and the atoms held. The structures, the band edges, any change in a larger supercell and any hydrogen-like estimate are taken from the first calculation, so those aren't checked.", "levels_above_valence_band": {"(+4/+3)": {"VASP_eV": 0.47, "dft_eV": 0.57, "difference_as_percent_of_the_gap": 1.8}, "(+3/+2)": {"VASP_eV": 0.65, "dft_eV": 0.74, "difference_as_percent_of_the_gap": 1.6}, "(+2/+1)": {"VASP_eV": 3.12, "dft_eV": 3.19, "difference_as_percent_of_the_gap": 1.4}, "(+1/0)": {"VASP_eV": 3.6, "dft_eV": 3.61, "difference_as_percent_of_the_gap": 0.3}}, "formation_energy_from_the_elements_in_mid_gap": {"VASP_eV": 2.76, "dft_eV": 2.59, "difference_as_percent": -6.2}, "search_by_charge": {"+4": "It found no state more than 0.05 eV lower.", "+3": "It found no state more than 0.05 eV lower.", "+2": "It found no state more than 0.05 eV lower.", "+1": "It found no state more than 0.05 eV lower.", "0": "It found no state more than 0.05 eV lower."}}, "g0w0": {"method": "Our DFT code ran G₀W₀ from r²SCAN, without spin–orbit coupling, on the host's own cell, with a k-mesh of 2×2×2, and on the defect's closed shells, with the supercell's 80 sites and one k-point. A closed shell's quasiparticle gives the level with the atoms held, and our own code corrects that for the cell's size, taking its charge as a point. VASP's energy of the relaxation that follows is added where an electron leaves, and subtracted where one arrives. A level that takes several electrons at once is the mean of its steps. These levels weren't converged in the cell's size or checked against measurements, and a d or f level can depend strongly on the functional from which G₀W₀ starts.", "host's_gap_eV": 6.34, "levels": {"(+4/+3)": {"r²SCAN's_level_as_percent_of_HSE06's_gap": 8, "G₀W₀'s_level_above_its_valence_band_eV": 0.6, "as_percent_of_its_gap": 9, "steps": [{"from_charge": 4, "to_charge": 3, "G₀W₀'s_level_with_the_atoms_held_eV": 1.78, "r²SCAN's_relaxation_energy_eV": 1.1, "change_in_a_larger_supercell_eV": -0.09}]}, "(+1/0)": {"r²SCAN's_level_as_percent_of_HSE06's_gap": 63, "G₀W₀'s_level_above_its_valence_band_eV": 3.98, "as_percent_of_its_gap": 63, "steps": [{"from_charge": 0, "to_charge": 1, "G₀W₀'s_level_with_the_atoms_held_eV": 2.75, "r²SCAN's_relaxation_energy_eV": 1.24, "change_in_a_larger_supercell_eV": -0.02}]}}}}, "HSE06": {"method": {"name": "HSE06 supercell at one k-point, with the atoms relaxed from where r²SCAN left them after a search in PBEsol, and also from where the other hybrid did, and corrected for its size, with r²SCAN's changes of energy in a larger supercell of 160 atoms", "program": "Our DFT code, after the semilocal runs in VASP 6.6.1, with our own scripts for the search, the relaxations and the size correction", "known_error": "As it's run here, against 9 measured levels of interstitials (all in Si or Ge), this method was 0.13 eV off on average, or 12% of the gap (28% at worst), where guessing mid-gap is 26% off. Any that it didn't find in the gap (2) count as at its edge. That missed our pass mark, since it lacked over a fifth of the levels. It gave no value for 1 more. The tests of the method as it's run here weren't blind: the calculation, and our rules for which values count, were refined after results on those cases had been seen, though nothing was fitted to them."}, "values": {"host_band_gap_eV": 5.71, "stable_charges": [4, 3, 2, 1, 0], "further_charges_may_be_stable": true, "transition_levels": [{"charges": "+4/+3", "above_valence_band_eV": 0.23, "below_conduction_band_eV": 5.49}, {"charges": "+3/+2", "above_valence_band_eV": 0.4, "below_conduction_band_eV": 5.31}, {"charges": "+2/+1", "above_valence_band_eV": 3.24, "below_conduction_band_eV": 2.48}, {"charges": "+1/0", "above_valence_band_eV": 4.3, "below_conduction_band_eV": 1.41}], "capture_of_a_carrier": {"charge_before": 1, "captures": "hole", "zero_phonon_line_eV": 3.24, "relaxation_energy_eV": 1.29, "mean_phonon_energy_meV": 65, "huang_rhys_factor": 19.9, "classical_barrier_to_nonradiative_capture_eV": 0.74, "emission_peak_if_radiative_eV": 1.95, "emission_width_at_300_K_eV": 0.74}}}, "DD-RSH-CAM": {"method": {"name": "DD-RSH-CAM supercell at one k-point, with the atoms relaxed from where r²SCAN left them after a search in PBEsol, and also from where the other hybrid did, and corrected for its size, with r²SCAN's changes of energy in a larger supercell of 160 atoms", "program": "Our DFT code, after the semilocal runs in VASP 6.6.1, with our own scripts for the search, the relaxations and the size correction", "known_error": "As it's run here, against 9 measured levels of interstitials (all in Si or Ge), this method was 0.23 eV off on average, or 20% of the gap (54% at worst), and mostly too high, where guessing mid-gap is 26% off. Any that it didn't find in the gap (2) count as at its edge. That missed our pass mark, since it lacked over a fifth of the levels. It gave no value for 1 more. The tests of the method as it's run here weren't blind: the calculation, and our rules for which values count, were refined after results on those cases had been seen, though nothing was fitted to them."}, "values": {"host_band_gap_eV": 7.28, "stable_charges": [4, 3, 2, 1, 0], "further_charges_may_be_stable": true, "transition_levels": [{"charges": "+4/+3", "above_valence_band_eV": 0.24, "below_conduction_band_eV": 7.03}, {"charges": "+3/+2", "above_valence_band_eV": 0.39, "below_conduction_band_eV": 6.89}, {"charges": "+2/+1", "above_valence_band_eV": 5.05, "below_conduction_band_eV": 2.23}, {"charges": "+1/0", "above_valence_band_eV": 6.27, "below_conduction_band_eV": 1.0}], "capture_of_a_carrier": {"charge_before": 1, "captures": "hole", "zero_phonon_line_eV": 5.05, "relaxation_energy_eV": 1.38, "mean_phonon_energy_meV": 69, "huang_rhys_factor": 20.1, "classical_barrier_to_nonradiative_capture_eV": 2.45, "emission_peak_if_radiative_eV": 3.67, "emission_width_at_300_K_eV": 0.78}}}}, "agreement": "The functionals r²SCAN, HSE06 and DD-RSH-CAM agree that this defect can turn positive (a donor level), and that it is stable at a charge of +4, +3, +2, +1 and 0. A level counts here however deep it is, and needn't dope the crystal. Further charges may be stable in each. Of the levels that can be compared, (+1/0) differs most: r²SCAN, HSE06 and DD-RSH-CAM put it 63%, 75% and 86% of the way up their gaps, and differ by 23% of the gap. These results aren't independent: the hybrids start from r²SCAN's structures and spins, or from each other's, and try no other charge, and r²SCAN takes HSE06's band edges.", "formation_energy_from_the_elements_in_mid_gap": {"about": "The guest comes from its element at 0 K, and any atom that it replaces returns to its own, so no compound limits their chemical potentials. The Fermi level is in the middle of HSE06's gap, and each method has its own lowest charge there. The elements have r²SCAN's structures and magnetic orders in each method, but for weak moments and moves worth under 0.05 eV, and any change that r²SCAN found in a larger supercell is added in each. Unless it's noted otherwise, the r²SCAN and rev-vdW-DF2 values are VASP's, shifted by our DFT code's difference from it on single points in r²SCAN. The HSE06 value comes from the same code and supercells as its levels, with no dispersion forces. The rev-vdW-DF2 value comes from single points in VASP on r²SCAN's structures and spins, at each charge within 0.5 eV of the lowest in r²SCAN. HSE06's and rev-vdW-DF2's formation energies haven't been checked against measurements. The charge in mid-gap is +2 in r²SCAN, +2 in HSE06, +1 in rev-vdW-DF2. HSE06's value rests on elemental Ni, and a hybrid is poorly suited to a magnetic metal.", "r²SCAN": {"program": "VASP, shifted towards our DFT code", "charge": 2, "energy_eV": 2.59}, "HSE06": {"program": "our DFT code", "charge": 2, "energy_eV": 1.86, "by_charge_with_fermi_level_at_valence_band_top_eV": {"+4": -4.48, "+3": -4.25, "+2": -3.85, "+1": -0.62, "0": 3.69}}, "rev-vdW-DF2": {"program": "VASP, shifted towards our DFT code", "charge": 1, "energy_eV": 3.11}, "agreement": {"on_the_sign": "they agree", "spread_eV": 1.25, "spread_as_percent_of_the_mean_size": 50}}, "explaining_quantities": {"about": "These are for the first supercell, and the charges that came out stable, except those whose energy is only an estimate. Each functional relaxes from the last one's structure, and stops once it's predicted to gain under 8 meV more (16 in r²SCAN, after its first step), so distances may be a few hundredths of an Å off its own minimum, or still the last one's. One k-point can split bonds that should be equal, by as much as 6% for a soft centre in a narrow gap, and so a splitting of that size doesn't show a real distortion. A guest's move off its site may be false too. Orbitals are Kohn–Sham ones at the supercell's one k-point, which misses the band edges, and count from that functional's own valence-band top with no correction for the cell's charge, so they aren't transition levels. The nearest atoms needn't all be bonded.", "host_band_edges_on_r²SCAN's_structure_with_the_mean_potentials_aligned": {"r²SCAN": {"valence_band_top_eV": 0.0, "conduction_band_bottom_eV": 4.45}, "HSE06": {"valence_band_top_eV": -0.68, "conduction_band_bottom_eV": 5.02}}, "host_static_permittivity_in_r²SCAN_principal_values": [15.6, 15.6, 15.6], "r²SCAN": {"moments_and_shares": "within VASP's atomic spheres", "by_charge": {"+4": {"nearest_atoms_Å": {"O": [1.91, 1.91, 1.91, 1.91, 1.91, 1.91]}, "largest_move_of_a_host_atom_Å": 0.32, "the_cell's_moment_μB": 0, "highest_filled_orbital": {"eV": -0.16, "percent_on_the_guest": 0}, "lowest_empty_orbital": {"eV": 1.16, "percent_on_the_guest": 53}}, "+3": {"nearest_atoms_Å": {"O": [1.91, 1.91, 1.94, 1.94, 2.12, 2.12]}, "largest_move_of_a_host_atom_Å": 0.31, "the_cell's_moment_μB": 1, "moment_on_the_guest_μB": 0.81, "highest_filled_orbital": {"eV": 0.12, "percent_on_the_guest": 36}, "lowest_empty_orbital": {"eV": 1.1, "percent_on_the_guest": 50}}, "+2": {"nearest_atoms_Å": {"O": [2.07, 2.07, 2.07, 2.07, 2.08, 2.07]}, "largest_move_of_a_host_atom_Å": 0.16, "the_cell's_moment_μB": 2, "moment_on_the_guest_μB": 1.51, "highest_filled_orbital": {"eV": 0.19, "percent_on_the_guest": 35}, "lowest_empty_orbital": {"eV": 2.93, "percent_on_the_guest": 77}}, "+1": {"no_atom_moved_in_this_functional": true, "nearest_atoms_Å": {"O": [2.07, 2.08, 2.09, 2.09, 2.3, 2.31], "Sc": [2.58, 2.58, 2.58, 2.59]}, "largest_move_of_a_host_atom_Å": 0.13, "the_cell's_moment_μB": 1, "moment_on_the_guest_μB": 0.89, "highest_filled_orbital": {"eV": 2.63, "percent_on_the_guest": 82}, "lowest_empty_orbital": {"eV": 4.03, "percent_on_the_guest": 82}}, "0": {"nearest_atoms_Å": {"O": [1.87, 1.87, 1.93], "Sc": [2.29]}, "largest_move_of_a_host_atom_Å": 0.24, "the_cell's_moment_μB": 0, "highest_filled_orbital": {"eV": 2.35, "percent_on_the_guest": 70}, "lowest_empty_orbital": {"eV": 4.65, "percent_on_the_guest": 2}}}}, "HSE06": {"moments_and_shares": "Hirshfeld's and Voronoi's, in our DFT code", "by_charge": {"+4": {"nearest_atoms_Å": {"O": [1.88, 1.88, 1.88, 1.88, 1.88, 1.88]}, "largest_move_of_a_host_atom_Å": 0.35, "the_cell's_moment_μB": 0, "highest_filled_orbital": {"eV": -0.17, "percent_on_the_guest": 0}, "lowest_empty_orbital": {"eV": 2.68, "percent_on_the_guest": 47}}, "+3": {"nearest_atoms_Å": {"O": [1.9, 1.9, 1.92, 1.92, 2.12, 2.12]}, "largest_move_of_a_host_atom_Å": 0.32, "the_cell's_moment_μB": 1, "moment_on_the_guest_μB": 0.87, "highest_filled_orbital": {"eV": -0.08, "percent_on_the_guest": 14}, "lowest_empty_orbital": {"eV": 2.5, "percent_on_the_guest": 45}}, "+2": {"nearest_atoms_Å": {"O": [2.07, 2.07, 2.07, 2.07, 2.07, 2.07]}, "largest_move_of_a_host_atom_Å": 0.16, "the_cell's_moment_μB": 2, "moment_on_the_guest_μB": 1.6, "highest_filled_orbital": {"eV": -0.02, "percent_on_the_guest": 15}, "lowest_empty_orbital": {"eV": 4.95, "percent_on_the_guest": 73}}, "+1": {"nearest_atoms_Å": {"O": [2.09, 2.09, 2.1, 2.1, 2.29, 2.3], "Sc": [2.58, 2.58, 2.58, 2.58, 2.61, 2.61]}, "largest_move_of_a_host_atom_Å": 0.13, "the_cell's_moment_μB": 1, "moment_on_the_guest_μB": 0.91, "highest_filled_orbital": {"eV": 2.12, "percent_on_the_guest": 74}, "lowest_empty_orbital": {"eV": 5.95, "percent_on_the_guest": 0}}, "0": {"nearest_atoms_Å": {"O": [1.87, 1.88, 1.94], "Sc": [2.27]}, "largest_move_of_a_host_atom_Å": 0.23, "the_cell's_moment_μB": 0, "highest_filled_orbital": {"eV": 2.47, "percent_on_the_guest": 65}, "lowest_empty_orbital": {"eV": 5.89, "percent_on_the_guest": 4}}}}, "DD-RSH-CAM": {"moments_and_shares": "Hirshfeld's and Voronoi's, in our DFT code", "by_charge": {"+4": {"nearest_atoms_Å": {"O": [1.92, 1.92, 1.92, 1.92, 1.92, 1.92]}, "largest_move_of_a_host_atom_Å": 0.31, "the_cell's_moment_μB": 0, "moment_on_the_guest_μB": 1.27, "highest_filled_orbital": {"eV": 0.28, "percent_on_the_guest": 2}, "lowest_empty_orbital": {"eV": 2.6, "percent_on_the_guest": 19}}, "+3": {"nearest_atoms_Å": {"O": [1.92, 1.92, 1.93, 1.93, 2.11, 2.11]}, "largest_move_of_a_host_atom_Å": 0.3, "the_cell's_moment_μB": 1, "moment_on_the_guest_μB": 1.43, "highest_filled_orbital": {"eV": -0.02, "percent_on_the_guest": 1}, "lowest_empty_orbital": {"eV": 2.74, "percent_on_the_guest": 25}}, "+2": {"nearest_atoms_Å": {"O": [2.07, 2.07, 2.07, 2.07, 2.07, 2.07]}, "largest_move_of_a_host_atom_Å": 0.16, "the_cell's_moment_μB": 2, "moment_on_the_guest_μB": 1.75, "highest_filled_orbital": {"eV": -0.13, "percent_on_the_guest": 0}, "lowest_empty_orbital": {"eV": 7.47, "percent_on_the_guest": 0}}, "+1": {"nearest_atoms_Å": {"O": [2.11, 2.11, 2.12, 2.12, 2.27, 2.27], "Sc": [2.59, 2.59, 2.59, 2.59, 2.61, 2.61]}, "largest_move_of_a_host_atom_Å": 0.13, "the_cell's_moment_μB": 1, "moment_on_the_guest_μB": 0.96, "highest_filled_orbital": {"eV": 1.81, "percent_on_the_guest": 69}, "lowest_empty_orbital": {"eV": 7.5, "percent_on_the_guest": 0}}, "0": {"nearest_atoms_Å": {"O": [1.88, 1.93, 2.0], "Sc": [2.33]}, "largest_move_of_a_host_atom_Å": 0.46, "the_cell's_moment_μB": 0, "moment_on_the_guest_μB": 0.72, "highest_filled_orbital": {"eV": 4.55, "percent_on_the_guest": 26}, "lowest_empty_orbital": {"eV": 7.45, "percent_on_the_guest": 2}}}}}, "structure": {"host": {"relaxed_in": "r²SCAN", "relaxed_by": "our DFT code", "cell": {"a": 9.834}, "sites": [["Sc", "8a", 0, 0, 0], ["Sc", "24d", 0.2859, 0, 0.25], ["O", "48e", 0.0955, 0.1415, 0.6312]], "starting_structure": "a measured one from the Crystallography Open Database"}, "defect_in_r²SCAN": {"supercell_vectors_Å": [[0.0, 0.0, -9.834], [0.0, 9.834, 0.0], [9.834, 0.0, 0.0]], "the_16_nearest_atoms_from_the_guest_by_charge_Å": {"+4": [["O", -1.3, -0.84, -1.12], ["O", 1.3, 0.84, 1.12], ["O", 1.12, -1.3, -0.83], ["O", 0.83, 1.12, -1.3], ["O", -0.84, -1.12, 1.3], ["O", -1.12, 1.3, 0.84], ["Sc", 0.02, -0.31, -2.67], ["Sc", 2.67, 0.02, -0.3], ["Sc", -0.31, -2.67, -0.02], ["Sc", -0.02, 0.31, 2.67], ["Sc", -2.67, -0.02, 0.31], ["Sc", 0.31, 2.67, 0.02], ["O", 3.45, -1.05, 1.2], ["O", -3.45, 1.05, -1.2], ["O", -1.05, 1.2, -3.45], ["O", 1.05, -1.2, 3.45]], "+3": [["O", 0.85, 1.11, -1.31], ["O", -0.85, -1.11, 1.31], ["O", 1.11, -1.33, -0.87], ["O", -1.11, 1.33, 0.87], ["O", -1.45, -0.99, -1.19], ["O", 1.45, 0.99, 1.19], ["Sc", 2.64, 0.04, -0.29], ["Sc", -2.64, -0.04, 0.29], ["Sc", 0.03, 0.34, 2.64], ["Sc", -0.03, -0.34, -2.64], ["Sc", 0.33, 2.65, 0.03], ["Sc", -0.34, -2.65, -0.03], ["O", -1.19, 3.43, -1.05], ["O", 1.19, -3.43, 1.05], ["O", 1.06, -1.18, 3.44], ["O", -1.06, 1.19, -3.44]], "+2": [["O", 1.42, 0.97, 1.16], ["O", 1.16, -1.42, -0.97], ["O", -1.42, -0.97, -1.16], ["O", 0.97, 1.16, -1.42], ["O", -1.16, 1.42, 0.97], ["O", -0.97, -1.16, 1.42], ["Sc", -0.01, 0.34, 2.61], ["Sc", 0.01, -0.34, -2.62], ["Sc", 2.62, 0.01, -0.34], ["Sc", -0.34, -2.62, -0.01], ["Sc", 0.34, 2.62, 0.01], ["Sc", -2.62, -0.02, 0.34], ["O", 3.42, -1.06, 1.18], ["O", 1.06, -1.18, 3.42], ["O", 1.18, -3.43, 1.06], ["O", -3.43, 1.06, -1.18]], "+1": [["O", 1.11, -1.43, -1.01], ["O", -1.11, 1.44, 1.0], ["O", -1.01, -1.15, 1.43], ["O", 1.01, 1.15, -1.43], ["O", 1.59, 1.13, 1.22], ["O", -1.6, -1.12, -1.22], ["Sc", 0.04, 0.37, 2.56], ["Sc", -0.05, -0.36, -2.56], ["Sc", 2.56, 0.04, -0.31], ["Sc", -2.57, -0.03, 0.31], ["Sc", -0.38, -2.58, -0.03], ["Sc", 0.37, 2.58, 0.03], ["O", 1.17, -3.39, 1.06], ["O", -1.17, 3.4, -1.06], ["O", 1.06, -1.17, 3.41], ["O", 3.41, -1.06, 1.19]], "0": [["O", -0.98, -0.68, -1.44], ["O", 1.54, -0.5, 0.93], ["O", -0.45, 1.65, 0.9], ["Sc", 0.57, -2.14, -0.55], ["Sc", -2.11, 0.94, -0.48], ["Sc", 0.5, 0.52, 2.47], ["Sc", 0.47, 0.51, -2.57], ["O", 1.79, -1.03, -1.88], ["O", -0.84, 2.06, -1.86], ["O", 1.89, 1.7, -1.41], ["Sc", 2.96, 0.17, -0.48], ["Sc", 0.47, 2.99, -0.48], ["O", -0.78, -2.92, 0.92], ["O", -3.08, -0.64, 0.47], ["O", -0.8, -1.02, 3.09], ["Sc", -2.29, -1.92, 1.96]]}}}, "notes": {"on all the methods": ["Charges from +4 to 0 were calculated, in a supercell of 80 atoms whose images lie 9.8 Å apart. There, at one mean-value k-point, away from Γ, VASP relaxed 92 defect structures with PBEsol, and then, with r²SCAN, the best at each charge that the defect held. A relaxation stops, often at its first step in the second functional, once it is predicted to gain under 4 meV more in the first or 8 meV in the second (16 after its first step), and that gain is counted. One that runs out of steps may have up to 50 meV left. The size correction (after Kumagai and Oba) uses a static permittivity of 15.6. Of the structures in PBEsol, 60 began from random places, at charges of +4, +3, +2, +1 and 0. Where PBEsol left other forms near the best there, the lowest few were relaxed in r²SCAN too. Last, two in PBEsol began from the best structure of a nearby charge. That stage, with its finds carried to nearby charges, lowered the first supercell's own state by 0.22 eV at 0.", "Only its likeliest places and some random ones were calculated, so a lower one may have been missed.", "A guest that takes a host atom's site, and leaves that atom between the others, can count as this defect too, but the search often misses such forms. The values aren't compared with those of the two as separate defects, which may cost less.", "Only the nearest neighbours are listed, so longer bonds may be left out.", "Every value leaves out spin–orbit coupling, which in r²SCAN hardly changes the host's gap.", "The host was relaxed with its symmetry kept. On a coarser k-mesh that both codes took, VASP's gap with the supercell's PAW files differs from our DFT code's in HSE06 by −0.010 eV (−0.2%), and in DD-RSH-CAM by +0.015 eV (+0.2%).", "DD-RSH-CAM's share of exact exchange comes from the electronic permittivity in r²SCAN, and wasn't made self-consistent. Fitted to the screening in the random-phase approximation on r²SCAN's bands, its inverse range is 1.45 Å⁻¹.", "The search can still miss a lower structure. In 91 settled defects of a random sample, twelve further random starting structures at each charge that they held lowered the least energy at some Fermi level by over 0.1 eV in 11, in r²SCAN's first supercell. The median of those falls was 0.4 eV (17% of the gap), and the largest 1.9 eV. Counting unstable charges too, 27 of 424 states fell by over 0.1 eV. This record's values include no such further random structures.", "At a charge of 0, the stage with random starts replaced the search's earlier state, for a gain of under 0.5 eV. That earlier state didn't go on to any larger supercell or hybrid, where it could be the lower. ", "To scale any error here, 0.1 eV is 1.8% of this crystal's gap in HSE06. The tests and other runs of ours that the methods' notes cite mostly used earlier builds of the programs."], "on r²SCAN": ["Aligned by the mean electrostatic potential, HSE06's valence-band top lies 0.68 eV below r²SCAN's, and its conduction-band bottom 0.57 eV above r²SCAN's, whose gap is 4.45 eV with the supercell's settings. Unless it is said below, a deep level stays put while those edges move, so its depth changes by that edge's shift.", "With r²SCAN, VASP also relaxed the states that are stable or nearly so in a larger supercell, of 160 atoms whose images lie 13.9 Å apart, and corrected them likewise. That changed their energies by +0.20 eV at +4, +0.11 eV at +3, +0.02 eV at +2, +0.01 eV at +1 and −0.01 eV at 0. The results include those changes, while the structures and the relaxation that follows a capture are the first cell's. Any other charge takes the change of the nearest one that was repeated. Counting from the valence-band top, the first cell alone gave (+4/+3) at 0.55 eV; (+3/+2) at 0.74 eV; (+2/+1) at 3.13 eV; (+1/0) at 3.62 eV.", "At a charge of +2, with two unpaired electrons and 74% of the atoms' spin on one Ni, it has 6 O at 2.07 Å. At a charge of +1, with one unpaired electron and 79% of the atoms' spin on one Ni, it has 6 O at 2.07 to 2.31 Å. At a charge of +3, with one unpaired electron and 70% of the atoms' spin on one Ni, it has 6 O at 1.91 to 2.12 Å. At a charge of +4, it has 6 O at 1.91 Å. At a charge of 0, it has 3 O at 1.87 to 1.93 Å.", "At a charge of +1 the defect can capture a hole from the valence-band top, which frees 3.12 eV. The atoms then move, by 2.1 amu^½ Å in mass-weighted distance, and give 1.15 eV to phonons, so the emission peaks at 1.96 eV. Of that relaxation, 0.33 eV is the correction for the cell's size, mostly for the ions' polarisation beyond it. The motion and its forces are only those within the cell. By the forces that set off that motion, the phonons' mean energy is 61 meV, and so the Huang–Rhys factor is 19. That makes the band 0.62 eV wide at half its height in the cold, and 0.69 eV at 300 K. The two states' parabolas cross 0.83 eV up, which is the classical barrier to capture without light. Any error in HSE06's gap passes into these energies. Stiff modes rule the phonons' mean energy, so the Huang–Rhys factor is a lower bound. This isn't the light of a transition within Ni's own d or f shells, which wasn't calculated. The hole is taken from its band's edge, though by this method it first traps itself in this crystal, by 0.43 eV, which would lower the zero-phonon line by as much. In our tests of an earlier version of this method in GaN, emission peaks were 0.15 to 0.9 eV too low, or 4 to 26% of its gap.", "Where Ni has a partly filled d or f shell, its levels are less sure, since r²SCAN misplaces such a shell. No run was made at a negative charge, since the search stops where PBEsol shows no level of the defect's own for more electrons, so such a state isn't ruled out.", "With the Fermi level less than 1.55 eV above the valence-band top its energy is below zero, so it would form until it had pushed the Fermi level back.", "The size correction reaches 2.3 eV in the first supercell, so the energy at a charge of +4 is less sure. The level (+4/+3) lies inside r²SCAN's own valence band, and would leave the gap if it moved with that edge to HSE06's. The level (+3/+2) lies inside r²SCAN's own valence band, and would leave the gap if it moved with that edge to HSE06's. By this method, the last hole at a charge of +4 is bound hardly more deeply, if at all, than one that traps itself in the perfect crystal, which gains 0.43 eV with its self-interaction avoided. So it may belong or pass to the host, and that charge may not be stable. The charge +3 is stable by only 0.09 eV, which is within this method's error, so it may not be stable at all. HSE06 often makes so wide a gap too narrow, by a few tenths of an eV or, in the widest, by over 2 eV, so levels may lie further from one edge or both than is given, and one just inside the true gap may be missed. The edges' error also passes into the formation energies of charged states, and of those with a shallow or localised carrier.", "The chemical potentials rest on energies at 0 K in r²SCAN, by our DFT code, of the elements, the host and any competing phases, each relaxed within its symmetry and searched for lower magnetic states in small cells. Those phases were picked from lists of known and predicted crystals by earlier calculations and learned potentials' estimates, so one may have been missed. Unmeasured cells that seem to be only the host with a little of the guest weren't counted."], "on HSE06": ["Our DFT code then relaxed the perfect cell and seven of the defect's structures in HSE06, on the same lattice. The perfect cell's atoms moved by up to 0.01 Å, which gained 0.02 eV, and the defect's structures were given the same moves beforehand. The valence-band top and the gap of 5.71 eV are HSE06's by our DFT code for the crystal's own cell, whose atoms were relaxed likewise, but on a k-mesh and with its symmetry kept. That widened the gap by 0.02 eV.", "At each structure's end our DFT code searched for a lower electronic state, with the net spin free. The atoms were held in that search, so it can miss a state that is lower only once they have moved. For the states that count it found none more than 0.03 eV lower.", "At a charge of +4 the defect was also relaxed from the structure and spin that it has in DD-RSH-CAM, which gave no clearly lower state that it holds tightly. At a charge of 0 the defect was also relaxed from the structure and spin that it has in DD-RSH-CAM, which gave no clearly lower state that it holds tightly.", "With r²SCAN, VASP also relaxed the states that are stable or nearly so in a larger supercell, of 160 atoms whose images lie 13.9 Å apart, and corrected them likewise. That changed their energies by +0.20 eV at +4, +0.11 eV at +3, +0.02 eV at +2, +0.01 eV at +1 and −0.01 eV at 0. HSE06 wasn't run in that cell, and its energies at those charges are given the same changes. Any other charge takes the change of the nearest one that was repeated.", "As the Fermi level rises through the gap, the defect's charge goes from +4 to +3, then +2, then +1, then 0. (+4/+3) lies 0.23 eV above the valence-band top and 5.49 eV below the conduction-band bottom. (+3/+2) lies 0.40 eV above the valence-band top and 5.31 eV below the conduction-band bottom. (+2/+1) lies 3.24 eV above the valence-band top and 2.48 eV below the conduction-band bottom. (+1/0) lies 4.30 eV above the valence-band top and 1.41 eV below the conduction-band bottom. No negative state was found to be stable in the gap.", "Counting from the valence-band top, the study from r²SCAN's energies, in HSE06's gap of 5.69 eV on r²SCAN's structure, has (+4/+3) at 0.47 eV; (+3/+2) at 0.65 eV; (+2/+1) at 3.12 eV; (+1/0) at 3.60 eV.", "At a charge of +2, with two unpaired electrons and 79% of the atoms' spin on one Ni, it has 6 O at 2.07 Å. At a charge of +3, with one unpaired electron and 72% of the atoms' spin on one Ni, it has 6 O at 1.90 to 2.12 Å. At a charge of +1, with one unpaired electron and 84% of the atoms' spin on one Ni, it has 6 O at 2.09 to 2.30 Å. At a charge of +4, it has 6 O at 1.88 Å. At a charge of 0, it has 3 O at 1.87 to 1.94 Å and 1 Sc at 2.27 Å.", "The defect's own relaxation in HSE06 gained 0.07 eV at +4, 0.04 eV at +3, 0.01 eV at +2, 0.01 eV at +1 and 0.01 eV at 0.", "At a charge of +1 the defect can capture a hole from the valence-band top, which frees 3.24 eV. The atoms then move, by 2.0 amu^½ Å in mass-weighted distance, and give 1.29 eV to phonons, so the emission peaks at 1.95 eV. Of that relaxation, 0.35 eV is the correction for the cell's size, mostly for the ions' polarisation beyond it. The motion and its forces are only those within the cell. By the forces that set off that motion, the phonons' mean energy is 65 meV, and so the Huang–Rhys factor is 20. That makes the band 0.68 eV wide at half its height in the cold, and 0.74 eV at 300 K. The two states' parabolas cross 0.74 eV up, which is the classical barrier to capture without light. Any error in HSE06's gap passes into these energies. Stiff modes rule the phonons' mean energy, so the Huang–Rhys factor is a lower bound. This isn't the light of a transition within Ni's own d or f shells, which wasn't calculated. This hybrid's light, as it's calculated here, wasn't checked against measurement.", "Where Ni has a partly filled d or f shell, its levels are less sure, since its starting structures and spins come from semilocal functionals, and a hybrid too can misplace such a shell. No run was made at a negative charge, since the search stops where PBEsol shows no level of the defect's own for more electrons, so such a state isn't ruled out. That near the valence-band top, and at so high a charge, (+4/+3) may not lie in the gap at all, given the error of the correction for the cell's size.", "The charge +3 is stable by only 0.09 eV, which is within this method's error, so it may not be stable at all. In the study in r²SCAN, the last hole at a charge of +4 is bound hardly more deeply, if at all, than one that traps itself in the perfect crystal, which gains 0.43 eV with its self-interaction avoided. So it may belong or pass to the host, and that charge may not be stable. HSE06 often makes so wide a gap too narrow, by a few tenths of an eV or, in the widest, by over 2 eV, so levels may lie further from one edge or both than is given, and one just inside the true gap may be missed."], "on DD-RSH-CAM": ["Our DFT code then relaxed the perfect cell and seven of the defect's structures in DD-RSH-CAM, on the same lattice. The perfect cell's atoms moved by up to 0.02 Å, which gained 0.06 eV, and the defect's structures were given the same moves beforehand. The valence-band top and the gap of 7.28 eV are DD-RSH-CAM's by our DFT code for the crystal's own cell, whose atoms were relaxed likewise, but on a k-mesh and with its symmetry kept. That widened the gap by 0.05 eV. DD-RSH-CAM's share of exact exchange falls from 100% at short range to 24% at long range, which is the inverse of the crystal's electronic permittivity, and is half way between at 0.3 Å.", "At each structure's end our DFT code searched for a lower electronic state, with the net spin free. The atoms were held in that search, so it can miss a state that is lower only once they have moved. At a charge of +4 the state that counts is that search's, with opposed moments and no net spin, and lies 0.26 eV below the state with no net spin from which the search began, which is part of its gain on relaxing. At a charge of 0 the state that counts is that search's, with opposed moments and no net spin, and lies 0.42 eV below the state with no net spin from which the search began, which is part of its gain on relaxing.", "At a charge of +4 the defect was also relaxed from the structure and spin that it has in HSE06, which gave no clearly lower state that it holds tightly. At a charge of 0 the defect was also relaxed from the structure and spin that it has in HSE06, which gave no clearly lower state that it holds tightly.", "With r²SCAN, VASP also relaxed the states that are stable or nearly so in a larger supercell, of 160 atoms whose images lie 13.9 Å apart, and corrected them likewise. That changed their energies by +0.20 eV at +4, +0.11 eV at +3, +0.02 eV at +2, +0.01 eV at +1 and −0.01 eV at 0. DD-RSH-CAM wasn't run in that cell, and its energies at those charges are given the same changes. Any other charge takes the change of the nearest one that was repeated.", "As the Fermi level rises through the gap, the defect's charge goes from +4 to +3, then +2, then +1, then 0. (+4/+3) lies 0.24 eV above the valence-band top and 7.03 eV below the conduction-band bottom. (+3/+2) lies 0.39 eV above the valence-band top and 6.89 eV below the conduction-band bottom. (+2/+1) lies 5.05 eV above the valence-band top and 2.23 eV below the conduction-band bottom. (+1/0) lies 6.27 eV above the valence-band top and 1.00 eV below the conduction-band bottom. No negative state was found to be stable in the gap.", "Counting from the valence-band top, the study from r²SCAN's energies, in HSE06's gap of 5.7 eV, has (+4/+3) at 0.47 eV; (+3/+2) at 0.65 eV; (+2/+1) at 3.12 eV; (+1/0) at 3.60 eV. That puts (+4/+3) 5.23 eV, (+3/+2) 5.05 eV, (+2/+1) 2.58 eV and (+1/0) 2.09 eV below HSE06's conduction-band bottom.", "At a charge of +2, with two unpaired electrons and 86% of the atoms' spin on one Ni, it has 6 O at 2.07 Å. At a charge of +3, with one unpaired electron and 65% of the atoms' spin on one Ni, it has 6 O at 1.92 to 2.11 Å. At a charge of +1, with one unpaired electron and 88% of the atoms' spin on one Ni, it has 6 O at 2.11 to 2.27 Å. At a charge of +4, it has 6 O at 1.92 Å. At a charge of 0, it has 3 O at 1.88 to 2.00 Å.", "The defect's own relaxation in DD-RSH-CAM gained 0.50 eV at +4, 0.05 eV at +3, 0.02 eV at +2, 0.04 eV at +1 and 0.46 eV at 0.", "At a charge of +1 the defect can capture a hole from the valence-band top, which frees 5.05 eV. The atoms then move, by 1.9 amu^½ Å in mass-weighted distance, and give 1.38 eV to phonons, so the emission peaks at 3.67 eV. Of that relaxation, 0.37 eV is the correction for the cell's size, mostly for the ions' polarisation beyond it. The motion and its forces are only those within the cell. By the forces that set off that motion, the phonons' mean energy is 69 meV, and so the Huang–Rhys factor is 20. That makes the band 0.72 eV wide at half its height in the cold, and 0.78 eV at 300 K. The two states' parabolas cross 2.5 eV up, which is the classical barrier to capture without light. Any error in DD-RSH-CAM's gap passes into these energies. Stiff modes rule the phonons' mean energy, so the Huang–Rhys factor is a lower bound. This isn't the light of a transition within Ni's own d or f shells, which wasn't calculated. This hybrid's light, as it's calculated here, wasn't checked against measurement.", "Where Ni has a partly filled d or f shell, its levels are less sure, since its starting structures and spins come from semilocal functionals, and a hybrid too can misplace such a shell. No run was made at a negative charge, since the search stops where PBEsol shows no level of the defect's own for more electrons, so such a state isn't ruled out. That near the valence-band top, and at so high a charge, (+4/+3) may not lie in the gap at all, given the error of the correction for the cell's size.", "The charge +3 is stable by only 0.08 eV, which is within this method's error, so it may not be stable at all. In the study in r²SCAN, the last hole at a charge of +4 is bound hardly more deeply, if at all, than one that traps itself in the perfect crystal, which gains 0.43 eV with its self-interaction avoided. So it may belong or pass to the host, and that charge may not be stable. In our tests on oxides of Zn, Cd or main-group metals, DD-RSH-CAM's gap was usually wider than the measured one, in nine of them by 0.7 eV on average. So this gap may be too wide, and levels may lie nearer one edge or both than is given."]}, "run_times": ["HSE06 single point, with a search for lower states, in our DFT code, 2 runs (80 to 81 atoms): 520 to 587 s each on 8 vCPUs (AMD EPYC).", "HSE06 relaxation, with a search for lower states, in our DFT code, 8 runs (80 to 81 atoms): 392 to 3,834 s each on 8 vCPUs (AMD EPYC, Intel Xeon).", "HSE06 band edges of the host in our DFT code (40 atoms): 44 s on 16 vCPUs (AMD EPYC).", "HSE06 relaxation of the host's own cell in our DFT code (40 atoms): 368 s on 8 vCPUs (Intel Xeon).", "HSE06 band edges of the host in our DFT code (40 atoms): 79 s on 8 vCPUs (AMD EPYC).", "DD-RSH-CAM single point, with a search for lower states, in our DFT code, 2 runs (80 to 81 atoms): 839 to 1,171 s each on 8 vCPUs (AMD EPYC, Intel Xeon).", "DD-RSH-CAM relaxation, with a search for lower states, in our DFT code, 8 runs (80 to 81 atoms): 539 to 9,879 s each on 8 vCPUs (AMD EPYC, Intel Xeon).", "DD-RSH-CAM band edges of the host in our DFT code, 2 runs (40 atoms): 67 to 193 s each on 16 vCPUs (AMD EPYC, Intel Xeon).", "DD-RSH-CAM relaxation of the host's own cell in our DFT code (40 atoms): 847 s on 8 vCPUs (Intel Xeon).", "HSE06 single point of a reference in our DFT code (1 atoms): 104 s on 8 vCPUs (AMD EPYC).", "r²SCAN single point, with a search for lower states, in our DFT code, 6 runs (80 to 81 atoms): 65 to 376 s each on 8 vCPUs (AMD EPYC, Intel Xeon).", "r²SCAN single point of a reference in our DFT code (1 atoms): 5 s on 8 vCPUs (AMD EPYC).", "G₀W₀ of the host in our DFT code (40 atoms): 17 s on 16 vCPUs (AMD EPYC).", "G₀W₀ of a doped supercell in our DFT code, 2 runs (81 atoms): 138 to 293 s each on 16 vCPUs (Intel Xeon)."]}